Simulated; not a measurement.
{"formula": "SnS2", "space_group": "P-3m1", "property": "orbital make-up of the electronic states", "method": {"name": "r²SCAN+rVV10, with Löwdin's projections of the states", "program": "our DFT code", "known_error": "In our tests on 61 crystals, our DFT code and VASP agreed within 0.05 eV on a centre and 1 point on a share nine times in ten, but another choice of orbitals often changes a share by 10 to 60% of itself, and typically moves a centre by 0.1 eV, or by 0.3 for an early metal's d and 0.7 for a metal's p."}, "notes": ["Our DFT code projects the states on free atoms' orbitals, made orthogonal by Löwdin's method, and our own script averages over energy, so counts and shares are approximate.", "A shell's centre is the mean energy of the middle 80% of its filled states, over all its element's atoms, and its marks are the means around their 10% and 90% points. Its count includes its share of the bonds, so a formally empty shell has one too.", "Energies are from the valence-band top, and states are counted down to −17 eV. A shell may have gaps between its marks, so its centre is a mean and needn't be a level. Weight in a distant band can pull a mark far out, and the centre too.", "The shares of the highest filled and the lowest empty state are means over any states that are degenerate with them. Those within 0.3 eV can differ, since a flatter band nearby can outweigh that state.", "The rest of the states lies in shells that aren't named, such as most elements' outer s, or in no orbital, as between the atoms.", "These states are calculated without spin–orbit coupling, which would split Sn 5p.", "The remaining notes are on the crystal's structure and ground state.", "The gap in r²SCAN+rVV10 is typically 20 to 30% too narrow, by our tests."], "structure": {"cell": {"a": 3.661, "c": 5.965}, "sites": [["Sn", "1a", 0, 0, 0], ["S", "2d", "1/3", "2/3", 0.2455]], "relaxed_in": "r²SCAN+rVV10", "starting_structure": "a measured one from the Crystallography Open Database"}, "values": {"filled_shells": {"Sn 5s": {"electrons_per_atom": 1.2, "centre_eV": -7.51, "lower_mark_eV": -13.5, "upper_mark_eV": -5.1}, "Sn 5p": {"electrons_per_atom": 2.0, "centre_eV": null, "lower_mark_eV": null, "upper_mark_eV": -1.8}, "S 3p": {"electrons_per_atom": 4.5, "centre_eV": -1.91, "lower_mark_eV": -5.2, "upper_mark_eV": -0.3}}, "shares_within_0.3_eV_of_the_valence_band_top_percent": {"S 3p": 97, "the rest": 2}, "shares_within_0.3_eV_of_the_conduction_band_bottom_percent": {"S 3p": 51, "Sn 5s": 38, "Sn 5p": 1, "the rest": 9}, "shares_of_the_highest_filled_state_percent": {"S 3p": 97, "the rest": 3}, "shares_of_the_lowest_empty_state_percent": {"S 3p": 51, "Sn 5s": 39, "Sn 5p": 1, "the rest": 10}}, "ground_state": {"method": "r²SCAN+rVV10", "program": "our DFT code", "energy_above_hull_meV_per_atom": 0, "magnetic_order": "none"}, "notes_on_the_results": {"notes": ["Part of Sn 5p lies far down, among the s bands, which pull its lower mark down to −12.7 eV, and can pull its centre too, which comes out at −5.60 eV, so neither is given as a value."]}, "run_times": {"this_property": ["Our DFT code, r²SCAN+rVV10 single point with density of states (3 atoms, 320 k-points, 3,240-point k-mesh for the density of states): 7 s on 4 vCPUs (AMD EPYC)."]}}